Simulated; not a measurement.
{"material": "Al₀.₈₇₅Ga₀.₁₂₅As₀.₉₃₇₅P₀.₀₆₂₅/Si₀.₀₃₁₂₅Ge₀.₉₆₈₇₅ on Ge(110)", "family": "junctions between semiconductors of different families", "design": {"substrate": "Ge", "face": "110", "first": "Al0.875Ga0.125As0.9375P0.0625", "second": "Si0.03125Ge0.96875"}, "junction": "Al₀.₈₇₅Ga₀.₁₂₅As₀.₉₃₇₅P₀.₀₆₂₅/Si₀.₀₃₁₂₅Ge₀.₉₆₈₇₅ on Ge(110)", "substrate": "Ge", "face": "110", "method": "VASP. Each layer is strained to the substrate's lattice and relaxed in r²SCAN+rVV10. Its band edges are HSE06's, plus the shift that spin–orbit coupling gives the valence edge in r²SCAN. A superlattice of the two, relaxed in r²SCAN, lines them up. An alloy's conduction edge is the centre of its lowest unfolded valley. Its valence edge comes from the centre of its cell's three top levels, split again by the standard three-band formula, with its parents' calculated splitting under this strain and the cell's own strength of spin–orbit coupling.", "check_against_measurements": {"summary": "Against 14 measured junctions between families, the barrier for holes missed by 0.38 eV on average and by up to 0.75. Ten have germanium or its tin alloy as one side, six of them from one laboratory, and all ten steps came out too large in size. Only two join a III–V to a II–VI, and both came out about 0.2 eV too small. The other two, with silicon and copper chloride, came out 0.6 eV too small, and silicon-rich layers were left out of these rules after that was seen. Ten were measured on (001), where the offset depends on the interface's make-up, and all were calculated on (110). Barriers for electrons missed by 0.34 on average, their changes were no better than predicting none, and the gaps weren't scored.", "properties": {"barrier for holes": {"bar": "missed, with values 0.38 eV off on average against a bar of 0.34, though its error in a change is 0.17 where predicting no change has 0.49", "least_change_taken_as_resolved": "0.65 eV"}}, "failed": {"barrier for electrons": "an error in a change of 0.34 eV, against a bar of 0.17 and 0.33 for predicting no change"}}, "limits": "The atoms are at rest and the interfaces abrupt. Each layer is taken as coherent and uniform, whether or not it could be grown so. This method's gaps are mostly too small, by up to about 0.3 eV in cubic III–V compounds, 0.5 in cubic II–VI ones and 0.9 in ZnO, so it can close a narrow gap that is really open. Real interfaces between families mix and dope each other, which is left out. Against the centre of the top levels in cells of 256 atoms, in r²SCAN without spin–orbit coupling, an alloy's valence edge was mostly within 0.04 eV, but up to 0.12 too low in alloys of very unlike anions, whose highest, partly localised level lay up to 0.18 above it. The small cell also mixes the valleys, so the conduction edge can lie 0.3 eV above the cell's lowest level, and is then uncertain by about 0.1.", "definition": "A barrier is the step in energy that a carrier meets in passing from the first layer into the second, as the mean of the superlattice's two interfaces. For electrons it is the second layer's conduction edge less the first's, and for holes the first layer's valence edge less the second's.", "barriers_eV": {"HSE06": {"electrons": -0.068, "holes": -1.196}, "HSE06 with spin–orbit coupling": {"electrons": -0.068, "holes": -1.191}}, "alignment_as_calculated": "of type I, with both carriers in the second layer, though its smaller barrier is near enough to zero for the method's error to change the type", "first_layer": {"material": "Al0.875Ga0.125As0.9375P0.0625", "cell": "one special quasirandom structure of 32 atoms", "unstrained_a_by_Vegards_law_A": 5.651, "mean_strain_in_plane_percent": -0.02, "strain_along_growth_axis_percent": 0.01, "mean_tensile_stress_in_plane_GPa": -0.0, "mean_bond_lengths_A": {"Al–As": 2.45, "Al–P": 2.389, "Ga–As": 2.454, "Ga–P": 2.392}, "band_gap_eV": {"HSE06": 2.076, "HSE06 with spin–orbit coupling": 1.982}, "HSE06_valleys_above_conduction_edge_eV": {"X": [0.0, 0.0, 0.0], "Δ": [0.13, 0.13, 0.13], "Γ": [0.67], "L": [0.69, 0.69, 0.69, 0.69]}, "splitting_of_top_two_valence_bands_from_its_parents_under_this_strain_eV": 0.002, "small_cells_own_highest_level_above_the_valence_edge_eV": 0.001, "structure_before_relaxing": {"cell_A": [[7.99, 0.0, 0.0], [0.0, 11.3, 0.0], [0.0, 0.0, 7.993]], "symbols": ["Al", "As", "Al", "As", "Al", "P", "Al", "As", "Al", "As", "Al", "As", "Ga", "As", "Al", "As", "Al", "As", "Al", "As", "Al", "As", "Ga", "As", "Al", "As", "Al", "As", "Al", "As", "Al", "As"], "positions_A": [[0.0, 0.0, 0.999], [0.0, 1.412, 2.997], [1.998, 2.825, 2.997], [1.998, 4.238, 0.999], [0.0, 0.0, 4.995], [0.0, 1.412, 6.994], [1.998, 2.825, 6.994], [1.998, 4.238, 4.995], [0.0, 5.65, 0.999], [0.0, 7.062, 2.997], [1.998, 8.475, 2.997], [1.998, 9.888, 0.999], [0.0, 5.65, 4.995], [0.0, 7.062, 6.994], [1.998, 8.475, 6.994], [1.998, 9.888, 4.995], [3.995, 0.0, 0.999], [3.995, 1.412, 2.997], [5.993, 2.825, 2.997], [5.993, 4.238, 0.999], [3.995, 0.0, 4.995], [3.995, 1.412, 6.994], [5.993, 2.825, 6.994], [5.993, 4.238, 4.995], [3.995, 5.65, 0.999], [3.995, 7.062, 2.997], [5.993, 8.475, 2.997], [5.993, 9.888, 0.999], [3.995, 5.65, 4.995], [3.995, 7.062, 6.994], [5.993, 8.475, 6.994], [5.993, 9.888, 4.995]]}, "structure_after_relaxing": {"cell_A": [[7.99, 0.0, 0.0], [0.0, 11.3, 0.0], [0.0, 0.0, 7.993]], "symbols": ["Al", "As", "Al", "As", "Al", "P", "Al", "As", "Al", "As", "Al", "As", "Ga", "As", "Al", "As", "Al", "As", "Al", "As", "Al", "As", "Ga", "As", "Al", "As", "Al", "As", "Al", "As", "Al", "As"], "positions_A": [[-0.001, 0.037, 0.955], [0.001, 1.408, 2.997], [1.993, 2.826, 2.997], [1.991, 4.224, 0.99], [-0.001, 0.038, 5.039], [0.001, 1.412, 6.994], [1.952, 2.791, 6.994], [1.993, 4.223, 5.004], [0.001, 5.645, 0.998], [-0.0, 7.062, 2.995], [1.991, 8.486, 2.999], [1.988, 9.9, 0.992], [-0.0, 5.647, 4.998], [-0.0, 7.064, 6.996], [1.998, 8.477, 6.992], [1.989, 9.902, 5.003], [3.997, 0.001, 0.997], [3.995, 1.414, 2.998], [5.998, 2.821, 2.996], [5.999, 4.226, 0.993], [3.997, 0.001, 4.997], [3.994, 1.414, 6.993], [6.037, 2.792, 6.993], [5.996, 4.225, 5.0], [3.994, 5.638, 0.991], [3.996, 7.061, 2.997], [5.999, 8.485, 2.999], [6.003, 9.898, 0.993], [3.993, 5.642, 5.004], [3.995, 7.063, 6.994], [5.992, 8.477, 6.992], [6.002, 9.9, 5.002]]}}, "second_layer": {"material": "Si0.03125Ge0.96875", "cell": "one special quasirandom structure of 32 atoms", "unstrained_a_by_Vegards_law_A": 5.643, "mean_strain_in_plane_percent": 0.12, "strain_along_growth_axis_percent": -0.03, "mean_tensile_stress_in_plane_GPa": 0.3, "mean_bond_lengths_A": {"Ge–Ge": 2.448, "Si–Ge": 2.41}, "band_gap_eV": {"HSE06": 0.812, "HSE06 with spin–orbit coupling": 0.724}, "HSE06_valleys_above_conduction_edge_eV": {"L": [0.0, 0.0, 0.02, 0.02], "Γ": [0.15], "Δ": [0.22, 0.22, 0.22], "X": [0.4, 0.4, 0.39]}, "splitting_of_top_two_valence_bands_from_its_parents_under_this_strain_eV": 0.01, "small_cells_own_highest_level_above_the_valence_edge_eV": -0.0, "structure_before_relaxing": {"cell_A": [[7.99, 0.0, 0.0], [0.0, 11.3, 0.0], [0.0, 0.0, 7.974]], "symbols": ["Si", "Ge", "Ge", "Ge", "Ge", "Ge", "Ge", "Ge", "Ge", "Ge", "Ge", "Ge", "Ge", "Ge", "Ge", "Ge", "Ge", "Ge", "Ge", "Ge", "Ge", "Ge", "Ge", "Ge", "Ge", "Ge", "Ge", "Ge", "Ge", "Ge", "Ge", "Ge"], "positions_A": [[0.0, 0.0, 0.997], [0.0, 1.412, 2.99], [1.998, 2.825, 2.99], [1.998, 4.238, 0.997], [0.0, 0.0, 4.984], [0.0, 1.412, 6.978], [1.998, 2.825, 6.978], [1.998, 4.238, 4.984], [0.0, 5.65, 0.997], [0.0, 7.062, 2.99], [1.998, 8.475, 2.99], [1.998, 9.888, 0.997], [0.0, 5.65, 4.984], [0.0, 7.062, 6.978], [1.998, 8.475, 6.978], [1.998, 9.888, 4.984], [3.995, 0.0, 0.997], [3.995, 1.412, 2.99], [5.993, 2.825, 2.99], [5.993, 4.238, 0.997], [3.995, 0.0, 4.984], [3.995, 1.412, 6.978], [5.993, 2.825, 6.978], [5.993, 4.238, 4.984], [3.995, 5.65, 0.997], [3.995, 7.062, 2.99], [5.993, 8.475, 2.99], [5.993, 9.888, 0.997], [3.995, 5.65, 4.984], [3.995, 7.062, 6.978], [5.993, 8.475, 6.978], [5.993, 9.888, 4.984]]}, "structure_after_relaxing": {"cell_A": [[7.99, 0.0, 0.0], [0.0, 11.3, 0.0], [0.0, 0.0, 7.978]], "symbols": ["Si", "Ge", "Ge", "Ge", "Ge", "Ge", "Ge", "Ge", "Ge", "Ge", "Ge", "Ge", "Ge", "Ge", "Ge", "Ge", "Ge", "Ge", "Ge", "Ge", "Ge", "Ge", "Ge", "Ge", "Ge", "Ge", "Ge", "Ge", "Ge", "Ge", "Ge", "Ge"], "positions_A": [[-0.0, -0.001, 0.997], [0.0, 1.39, 2.965], [1.993, 2.818, 2.988], [1.998, 4.238, 0.997], [0.0, -0.001, 4.986], [-0.0, 1.39, 7.008], [1.993, 2.818, 6.985], [1.993, 4.231, 4.986], [0.0, 5.649, 0.997], [0.0, 7.063, 2.992], [1.993, 8.481, 2.988], [1.971, 9.91, 0.997], [0.0, 5.649, 4.986], [0.0, 7.063, 6.981], [1.993, 8.481, 6.985], [1.997, 9.888, 4.986], [3.995, -0.0, 0.997], [3.995, 1.414, 2.991], [5.997, 2.818, 2.988], [5.993, 4.238, 0.997], [3.995, -0.0, 4.986], [3.995, 1.414, 6.981], [5.997, 2.818, 6.985], [5.998, 4.231, 4.986], [3.995, 5.65, 0.997], [3.995, 7.07, 2.987], [5.997, 8.481, 2.988], [6.02, 9.91, 0.997], [3.995, 5.649, 4.986], [3.995, 7.07, 6.985], [5.997, 8.481, 6.985], [5.993, 9.888, 4.986]]}}, "superlattice_before_relaxing": {"cell_A": [[7.99, 0.0, 0.0], [0.0, 11.3, 0.0], [0.0, 0.0, 31.941]], "symbols": ["Al", "As", "Al", "As", "Al", "P", "Al", "As", "Al", "As", "Al", "As", "Ga", "As", "Al", "As", "Al", "As", "Al", "As", "Al", "As", "Ga", "As", "Al", "As", "Al", "As", "Al", "As", "Al", "As", "Al", "As", "Al", "As", "Al", "P", "Al", "As", "Al", "As", "Al", "As", "Ga", "As", "Al", "As", "Al", "As", "Al", "As", "Al", "As", "Ga", "As", "Al", "As", "Al", "As", "Al", "As", "Al", "As", "Si", "Ge", "Ge", "Ge", "Ge", "Ge", "Ge", "Ge", "Ge", "Ge", "Ge", "Ge", "Ge", "Ge", "Ge", "Ge", "Ge", "Ge", "Ge", "Ge", "Ge", "Ge", "Ge", "Ge", "Ge", "Ge", "Ge", "Ge", "Ge", "Ge", "Ge", "Ge", "Si", "Ge", "Ge", "Ge", "Ge", "Ge", "Ge", "Ge", "Ge", "Ge", "Ge", "Ge", "Ge", "Ge", "Ge", "Ge", "Ge", "Ge", "Ge", "Ge", "Ge", "Ge", "Ge", "Ge", "Ge", "Ge", "Ge", "Ge", "Ge", "Ge", "Ge", "Ge"], "positions_A": [[7.989, 0.037, 0.955], [0.001, 1.408, 2.997], [1.993, 2.826, 2.997], [1.991, 4.224, 0.99], [7.989, 0.038, 5.039], [0.001, 1.412, 6.994], [1.952, 2.791, 6.994], [1.993, 4.223, 5.004], [0.001, 5.645, 0.998], [7.99, 7.062, 2.995], [1.991, 8.486, 2.999], [1.988, 9.9, 0.992], [7.99, 5.647, 4.998], [7.99, 7.064, 6.996], [1.998, 8.477, 6.992], [1.989, 9.902, 5.003], [3.997, 0.001, 0.997], [3.995, 1.414, 2.998], [5.998, 2.821, 2.996], [5.999, 4.226, 0.993], [3.997, 0.001, 4.997], [3.994, 1.414, 6.993], [6.037, 2.792, 6.993], [5.996, 4.225, 5.0], [3.994, 5.638, 0.991], [3.996, 7.061, 2.997], [5.999, 8.485, 2.999], [6.003, 9.898, 0.993], [3.993, 5.642, 5.004], [3.995, 7.063, 6.994], [5.992, 8.477, 6.992], [6.002, 9.9, 5.002], [7.989, 0.037, 8.948], [0.001, 1.408, 10.99], [1.993, 2.826, 10.989], [1.991, 4.224, 8.983], [7.989, 0.038, 13.032], [0.001, 1.412, 14.986], [1.952, 2.791, 14.987], [1.993, 4.223, 12.997], [0.001, 5.645, 8.99], [7.99, 7.062, 10.988], [1.991, 8.486, 10.992], [1.988, 9.9, 8.984], [7.99, 5.647, 12.99], [7.99, 7.064, 14.989], [1.998, 8.477, 14.984], [1.989, 9.902, 12.995], [3.997, 0.001, 8.99], [3.995, 1.414, 10.991], [5.998, 2.821, 10.988], [5.999, 4.226, 8.986], [3.997, 0.001, 12.99], [3.994, 1.414, 14.985], [6.037, 2.792, 14.985], [5.996, 4.225, 12.993], [3.994, 5.638, 8.983], [3.996, 7.061, 10.99], [5.999, 8.485, 10.992], [6.003, 9.898, 8.985], [3.993, 5.642, 12.997], [3.995, 7.063, 14.987], [5.992, 8.477, 14.984], [6.002, 9.9, 12.994], [7.99, 11.299, 16.982], [0.0, 1.39, 18.95], [1.993, 2.818, 18.973], [1.998, 4.238, 16.982], [0.0, 11.299, 20.971], [0.0, 1.39, 22.993], [1.993, 2.818, 22.97], [1.993, 4.231, 20.971], [0.0, 5.649, 16.982], [0.0, 7.063, 18.977], [1.993, 8.481, 18.973], [1.971, 9.91, 16.982], [0.0, 5.649, 20.971], [0.0, 7.063, 22.966], [1.993, 8.481, 22.97], [1.997, 9.888, 20.971], [3.995, 11.3, 16.982], [3.995, 1.414, 18.976], [5.997, 2.818, 18.973], [5.993, 4.238, 16.982], [3.995, 11.3, 20.971], [3.995, 1.414, 22.966], [5.997, 2.818, 22.97], [5.998, 4.231, 20.971], [3.995, 5.65, 16.982], [3.995, 7.07, 18.973], [5.997, 8.481, 18.973], [6.02, 9.91, 16.982], [3.995, 5.649, 20.971], [3.995, 7.07, 22.97], [5.997, 8.481, 22.97], [5.993, 9.888, 20.971], [7.99, 11.299, 24.96], [0.0, 1.39, 26.928], [1.993, 2.818, 26.951], [1.998, 4.238, 24.96], [0.0, 11.299, 28.949], [0.0, 1.39, 30.971], [1.993, 2.818, 30.948], [1.993, 4.231, 28.949], [0.0, 5.649, 24.96], [0.0, 7.063, 26.955], [1.993, 8.481, 26.951], [1.971, 9.91, 24.96], [0.0, 5.649, 28.949], [0.0, 7.063, 30.944], [1.993, 8.481, 30.948], [1.997, 9.888, 28.949], [3.995, 11.3, 24.96], [3.995, 1.414, 26.954], [5.997, 2.818, 26.951], [5.993, 4.238, 24.96], [3.995, 11.3, 28.949], [3.995, 1.414, 30.944], [5.997, 2.818, 30.948], [5.998, 4.231, 28.949], [3.995, 5.65, 24.96], [3.995, 7.07, 26.951], [5.997, 8.481, 26.951], [6.02, 9.91, 24.96], [3.995, 5.649, 28.949], [3.995, 7.07, 30.948], [5.997, 8.481, 30.948], [5.993, 9.888, 28.949]]}, "superlattice_after_relaxing": {"cell_A": [[7.99, 0.0, 0.0], [0.0, 11.3, 0.0], [0.0, 0.0, 31.941]], "symbols": ["Al", "As", "Al", "As", "Al", "P", "Al", "As", "Al", "As", "Al", "As", "Ga", "As", "Al", "As", "Al", "As", "Al", "As", "Al", "As", "Ga", "As", "Al", "As", "Al", "As", "Al", "As", "Al", "As", "Al", "As", "Al", "As", "Al", "P", "Al", "As", "Al", "As", "Al", "As", "Ga", "As", "Al", "As", "Al", "As", "Al", "As", "Al", "As", "Ga", "As", "Al", "As", "Al", "As", "Al", "As", "Al", "As", "Si", "Ge", "Ge", "Ge", "Ge", "Ge", "Ge", "Ge", "Ge", "Ge", "Ge", "Ge", "Ge", "Ge", "Ge", "Ge", "Ge", "Ge", "Ge", "Ge", "Ge", "Ge", "Ge", "Ge", "Ge", "Ge", "Ge", "Ge", "Ge", "Ge", "Ge", "Ge", "Si", "Ge", "Ge", "Ge", "Ge", "Ge", "Ge", "Ge", "Ge", "Ge", "Ge", "Ge", "Ge", "Ge", "Ge", "Ge", "Ge", "Ge", "Ge", "Ge", "Ge", "Ge", "Ge", "Ge", "Ge", "Ge", "Ge", "Ge", "Ge", "Ge", "Ge", "Ge"], "positions_A": [[7.99, -0.042, 1.009], [0.001, 1.324, 3.048], [1.995, 2.734, 3.008], [1.999, 4.184, 1.024], [7.99, -0.042, 5.078], [0.002, 1.333, 7.025], [1.954, 2.709, 7.002], [1.994, 4.141, 5.012], [0.0, 5.608, 1.003], [7.991, 6.977, 3.031], [1.995, 8.389, 3.021], [1.998, 9.828, 1.027], [7.991, 5.564, 5.025], [7.991, 6.987, 7.016], [1.999, 8.398, 6.998], [1.989, 9.824, 5.011], [3.995, -0.043, 1.004], [3.996, 1.329, 3.032], [5.997, 2.732, 3.009], [5.992, 4.184, 1.025], [3.998, -0.081, 5.024], [3.994, 1.335, 7.013], [6.038, 2.711, 7.004], [5.997, 4.143, 5.01], [3.995, 5.614, 1.008], [3.996, 6.977, 3.048], [5.997, 8.388, 3.02], [5.993, 9.829, 1.027], [3.994, 5.555, 5.037], [3.995, 6.984, 7.017], [5.993, 8.397, 6.998], [6.004, 9.822, 5.01], [7.99, -0.043, 8.973], [0.001, 1.33, 11.014], [1.994, 2.744, 10.983], [1.992, 4.146, 8.983], [7.988, -0.054, 13.048], [-0.006, 1.325, 15.014], [1.942, 2.731, 14.996], [1.993, 4.134, 12.984], [0.002, 5.565, 9.002], [7.991, 6.982, 10.997], [1.992, 8.402, 10.981], [1.989, 9.822, 8.984], [7.989, 5.551, 12.991], [7.991, 7.012, 14.963], [1.993, 8.443, 14.988], [1.99, 9.821, 12.971], [3.998, -0.08, 9.004], [3.996, 1.336, 11.001], [5.999, 2.741, 10.987], [6.0, 4.149, 8.99], [3.999, -0.088, 12.992], [4.0, 1.368, 14.966], [6.047, 2.757, 15.026], [5.997, 4.134, 12.986], [3.995, 5.557, 8.999], [3.996, 6.979, 11.003], [6.0, 8.4, 10.981], [6.003, 9.82, 8.985], [3.996, 5.547, 13.002], [3.994, 7.02, 14.967], [5.997, 8.441, 14.99], [6.001, 9.816, 12.97], [7.989, 11.37, 16.953], [0.002, 1.485, 18.909], [1.991, 2.916, 18.974], [1.987, 4.244, 16.933], [-0.0, 11.381, 20.932], [-0.0, 1.472, 22.961], [1.992, 2.903, 22.966], [1.993, 4.319, 20.972], [0.005, 5.669, 17.022], [-0.002, 7.162, 18.962], [1.989, 8.584, 18.955], [1.953, 9.957, 16.927], [-0.001, 5.736, 20.954], [-0.001, 7.149, 22.951], [1.992, 8.567, 22.967], [1.997, 9.968, 20.965], [3.996, 11.319, 17.018], [3.992, 1.508, 18.96], [5.999, 2.908, 18.976], [6.004, 4.254, 16.946], [3.994, 11.383, 20.952], [3.994, 1.498, 22.949], [5.997, 2.903, 22.965], [5.996, 4.319, 20.97], [3.99, 5.65, 17.009], [3.996, 7.166, 18.941], [6.0, 8.585, 18.957], [6.037, 9.956, 16.929], [3.994, 5.74, 20.948], [3.995, 7.157, 22.952], [5.997, 8.568, 22.967], [5.992, 9.97, 20.966], [7.99, 11.388, 24.932], [-0.001, 1.474, 26.899], [1.991, 2.904, 26.952], [1.997, 4.323, 24.958], [-0.0, 11.403, 28.928], [-0.0, 1.44, 30.974], [1.999, 2.849, 30.892], [1.995, 4.336, 28.945], [-0.001, 5.736, 24.947], [-0.001, 7.152, 26.94], [1.992, 8.572, 26.951], [1.968, 9.999, 24.956], [-0.0, 5.752, 28.939], [-0.0, 7.089, 30.981], [1.998, 8.497, 30.893], [1.997, 9.99, 28.951], [3.994, 11.386, 24.944], [3.994, 1.5, 26.937], [5.998, 2.904, 26.951], [5.992, 4.323, 24.958], [3.995, 11.403, 28.938], [3.995, 1.438, 30.98], [5.991, 2.849, 30.892], [5.995, 4.336, 28.945], [3.994, 5.737, 24.943], [3.995, 7.162, 26.93], [5.997, 8.572, 26.952], [6.021, 9.999, 24.957], [3.995, 5.753, 28.928], [3.995, 7.085, 30.977], [5.992, 8.497, 30.892], [5.992, 9.99, 28.951]]}, "run_times": ["r²SCAN+rVV10 relaxation of a strained layer in VASP, 2 runs (32 atoms): 734 to 2,300 s each on 16 vCPUs (AMD EPYC).", "r²SCAN and HSE06 levels of a strained layer in VASP, 2 runs (32 atoms): 637 to 3,986 s each on 16 vCPUs (AMD EPYC).", "r²SCAN levels of a strained layer, without and with spin–orbit coupling, in VASP, 2 runs (32 atoms): 382 to 894 s each on 16 vCPUs (AMD EPYC, Intel Xeon).", "r²SCAN relaxation of the superlattice in VASP (128 atoms): 1,174 s on 60 vCPUs (Intel Xeon)."]}